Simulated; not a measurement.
{"formula": "ZnSn2Se4", "space_group": "C2", "property": "band gap under pressure", "method": {"name": "r²SCAN+rVV10, from cells of slightly less and more volume with the shape and atoms relaxed, at 0 K", "program": "dft", "known_error": "In our tests of r²SCAN on nine mostly stiff crystals without moments, the gap's dE/d ln V was on average 1.0 eV from the measured one and its dE/dP 7 meV per GPa, though a soft crystal's error per GPa can be many times that."}, "notes": ["The slopes leave out spin–orbit coupling, which can change them."], "caution": "The crystal's structure or ground state is in some doubt; see the notes after the results.", "values": {"gap_slope_with_pressure_meV_per_GPa": -98.4, "gap_slope_with_log_volume_eV": 2.7, "least_direct_gap_slope_with_log_volume_eV": 2.64, "hydrostatic_bulk_modulus_GPa": 27.5}, "structure": {"cell": {"a": 8.092, "b": 9.977, "c": 6.256, "beta": 127.75}, "sites": [["Zn", "2a", 0, 0, 0], ["Sn", "2b", 0, 0.2877, 0.5], ["Sn", "2b", 0, 0.749, 0.5], ["Se", "4c", 0.2312, 0.8726, 0.9487], ["Se", "4c", 0.2304, 0.0944, 0.4684]], "relaxed_in": "r²SCAN+rVV10", "starting_structure": "a calculated one from the Alexandria database"}, "ground_state": {"method": "r²SCAN+rVV10", "program": "dft", "energy_above_hull_meV_per_atom": 112, "band_gap_eV": 0.26, "band_gap_with_spin_orbit_eV": 0.24, "magnetic_order": "none"}, "notes_on_the_results": {"notes": ["With 1% less and more volume (steps of 0.01 in ln V), and the shape and atoms relaxed, the pressure changes by +0.28 and −0.27 GPa, which is a bulk modulus of 27.5 GPa. Each 1% of volume changes a by 0.16%, b by 0.80% and c by 0.02%, and the angles too.", "The r²SCAN+rVV10 gap changes by −27 meV when squeezed and by +27 meV when stretched, so dE/d ln V is 2.70 eV and dE/dP is −98.4 meV per GPa.", "The least direct gap changes by −27 meV when squeezed and by +26 meV when stretched, so its dE/d ln V is 2.64 eV and its dE/dP is −96.0 meV per GPa.", "The remaining notes are on the crystal's structure and ground state.", "In r²SCAN+rVV10, a gap as narrow as this crystal's is often half the real one, or less."]}, "run_times": {"this_property": ["r²SCAN+rVV10 relaxation in a fixed cell, 9 runs (7 atoms, 192 k-points): from 9 s (1 step) to 37 s (5 steps) on 16 vCPUs (AMD EPYC), summing to 2.8 min.", "r²SCAN+rVV10 single point with band energies, 3 runs (7 atoms, bands at 206 k-points): from 13 s (5×5×5 k-mesh) to 14 s (105 k-points) on 16 vCPUs (AMD EPYC), summing to 41 s.", "Together these used 56 vCPU-minutes."]}}